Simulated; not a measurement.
{"step": "HfHCp(NH)* → HfH(Cp)* + NH*", "abbreviations": {"Cp": "cyclopentadienyl, C5H5"}, "face": "HfN(100)", "about": "Part of a network of reactions for the thermal atomic layer deposition of HfN on itself. The slab was cut from the crystal at rev-vdW-DF2's lattice (a = 4.529 Å), and is 6.9 Å thick, with its lowest 50% of atoms held and Hf and N outermost. In rev-vdW-DF2 it had the lowest surface energy of 6 endings with the film's own formula, of 6 low-index faces that aren't polar, each in its smallest cell. In rev-vdW-DF2's tests of this slab with Cl, CO and an adatom, a finer k-mesh than the energies' moved an energy of adsorption by up to 0.02 eV (1.1%), a wider cell (where the site was the same) by 0.01 eV (0.6%), and more held layers by 0.07 eV (3.0%), where the percentages are of those energies' mean size. Its low work function can bring the program's warning of density in the vacuum, but 7.5 Å more vacuum moved the energies of NH₃, NH₂ and Br by at most 0.001 eV (0.1% of their binding). Vibrations are taken on a rigid slab, so by the reduced mass the stretch of a bond to one of its N, other than H's, can be a quarter or more too low.", "method": "Plane-wave PAW DFT in our DFT code. rev-vdW-DF2 made the structures and vibrations, from starts that learned potentials proposed, and r²SCAN+rVV10, optB88-vdW and RPBE are single points on those structures. optB88-vdW is close kin to rev-vdW-DF2, so their agreement shows little, and RPBE has no dispersion, so it binds large fragments too weakly. A star marks what is adsorbed. Each fragment is alone in its cell on a clean face, where a film that grows is crowded and rough. Energies are electronic, with no zero-point energy unless they say so. The slab is Hf40N40, with its lowest 40 atoms held, in a cell of 1.03 nm² by 25 Å, with a dipole correction. Its k-mesh is 2×2 shifted for structures and 3×3 for energies, which are extrapolated from a Gaussian smearing of 0.2 eV. Each energy had a search for lower electronic states. rev-vdW-DF2's also tested for a magnet, and the other methods have spin only where it found one. Wavenumbers are with the slab held still, so by the reduced mass the stretch of a bond to one of its atoms is too low, by up to about half where that atom is much the lighter. Reactants and products are each at their lowest found, and apart, from runs that aren't among those timed here. Atoms count as bonded within 1.22 times the sum of their covalent radii plus 0.1 Å, and hollows of different stacking aren't told apart.", "search": "The learned potential PET-MAD began 18 scans and 40 guesses with the bonds half made, and refined the lowest, which it also tried at 24 other places. Another learned potential climbed from 32 copies of the lowest tops. DFT tried 4 of the lowest paths, and a lower one may exist. Moves between sites and conformers are taken to be faster than the step. One calculator jumped between all these structures, which is the likely cause of any warning on its trajectory's energy.", "known_errors": ["Against 15 barriers of small molecules on Ru, Rh, Ir and NiAl, derived from measurements (three are those of functionals that match molecular beams, one of them RPBE), the mean absolute error was 0.41 eV (46% of the mean size) in rev-vdW-DF2, 0.50 (55%) in r²SCAN+rVV10, 0.35 (39%) in optB88-vdW and 0.16 (18%) in RPBE. On average rev-vdW-DF2 put the 7 from the gas 0.56 eV (77%) too low, the 5 splittings on the surface 0.29 eV (31%) too low and the 3 recombinations 0.28 eV (22%) too high. In rev-vdW-DF2, 29 differences between them of over 0.2 eV (0.87 on average) were 58% off, and 86% had the right sign. So rev-vdW-DF2 missed our pass mark (0.2 eV and 25%, with differences under 50% off and 85% right in sign). RPBE met it. Trends between faces are barely tested. No measured case had a halogen, a precursor or a large ligand, or was on Mo or a silicide.", "In all 26 whole reactions that were checked against tabulated enthalpies (of metal halides, carbonyls and RuO₄), all four methods put the way from the gaseous precursor to the film too far uphill, by a mean 1.6 to 1.9 eV a molecule (47% to 57% of the mean size). Their spread doesn't show this error, and how it's shared among the steps is unknown.", "A random 162 steps were searched again on PET-MAD alone, about three times as hard and from another seed. In rev-vdW-DF2 its top was over 0.1 eV lower (about 14% of a typical barrier) in 24, and that much higher in 11. Only 10 of the lower ones were converged saddles that lead to the products, and those were at most 0.5 eV lower.", "As a test of the program alone, VASP made r²SCAN+rVV10 single points on the same structures for 1099 steps of smaller fragments without spin. Its barriers differed from our DFT code's by a mean 0.004 eV (0.6% of their mean size), and by at most 0.03."], "outcome": "The top is a saddle that was converged on DFT's forces, with a negative curvature along its mode. DFT relaxations from its two sides gave the structures before and after it. Those could stop at 0.05 eV/Å, so either may be a shelf and no true minimum.", "top_above_the_reactants_eV": {"rev-vdW-DF2": 2.34, "r²SCAN+rVV10": 2.34, "optB88-vdW": 2.27, "RPBE": 2.09, "range": "0.25 eV, 11% of their mean size (0.07 eV without RPBE)"}, "reaction_energy_eV": {"rev-vdW-DF2": 1.98, "r²SCAN+rVV10": 1.88, "optB88-vdW": 1.88, "RPBE": 1.77, "range": "0.21 eV, 11% of their mean size (0.10 eV without RPBE)", "signs": "agree"}, "rates": {"about": "By transition-state theory, at kT/h over the highest in free energy of the top and the two sides, with no tunnelling, diffusion or count of equivalent paths. Where two fragments meet, a constant is per site, and is to be multiplied by both coverages. The adsorbate's atoms vibrate harmonically on a rigid slab, with imaginary modes and those under 50 cm⁻¹ raised to that, which understates the entropy of what is loosely bound.", "°C": [200, 300, 400], "forward": {"rev-vdW-DF2_zero_point_change_to_the_top_eV": -0.01, "rev-vdW-DF2_prefactor_over_the_top_at_300_°C_per_s": "6.9e+12", "log10_rate_constant_per_s": {"rev-vdW-DF2": [-12.0, -7.7, -4.6], "r²SCAN+rVV10": [-12.0, -7.6, -4.6], "optB88-vdW": [-11.3, -7.1, -4.1], "RPBE": [-9.4, -5.5, -2.8], "range": [2.6, 2.2, 1.8], "range_without_RPBE": [0.7, 0.6, 0.5]}}, "backward": {"rev-vdW-DF2_zero_point_change_to_the_top_eV": 0.03, "rev-vdW-DF2_prefactor_over_the_top_at_300_°C_per_s": "4.3e+12", "log10_rate_constant_per_s": {"rev-vdW-DF2": [8.5, 9.2, 9.7], "r²SCAN+rVV10": [7.4, 8.3, 9.0], "optB88-vdW": [8.2, 8.9, 9.5], "RPBE": [8.9, 9.5, 10.0], "range": [1.5, 1.2, 1.0], "range_without_RPBE": [1.1, 0.9, 0.7]}}}, "in_rev-vdW-DF2": {"apart": {"HfHCp(NH)*": "Hf to 4 Hf and 1 N; H to 1 Hf; N to 1 Hf", "HfH(Cp)*": "Hf to 4 Hf and 1 N; C to 1 Hf; H to 1 Hf", "NH*": "N to 1 Hf"}, "along_the_path": {"before": {"eV_against_the_top_on_the_structures_mesh": -2.3, "parting_Hf1–N13_Å": 1.99, "bonded": "Hf to 4 Hf and 1 N; H to 1 Hf; N to 1 Hf"}, "top": {"eV_against_the_top_on_the_structures_mesh": 0.0, "parting_Hf1–N13_Å": 3.17, "bonded": "Hf to 4 Hf and 1 N; H to 1 Hf; N to 2 Hf"}, "after": {"eV_against_the_top_on_the_structures_mesh": -0.08, "parting_Hf1–N13_Å": 3.78, "bonded": "Hf to 4 Hf and 1 N; H to 1 Hf; N to 2 Hf"}}, "at_the_top": {"bonds_to_the_slab_Å": {"Hf1–N(s)": [2.2], "Hf1–Hf(s)": [3.1, 3.16, 3.2, 3.22], "H12–Hf(s)": [2.01], "N13–Hf(s)": [2.08, 2.39]}, "own_bonds_Å": {"Hf1–C2": 2.49, "Hf1–C4": 2.49, "C2–C4": 1.42, "Hf1–C6": 2.5, "C4–C6": 1.42, "Hf1–C8": 2.5, "C6–C8": 1.42, "Hf1–C10": 2.49, "C2–C10": 1.42, "C8–C10": 1.42, "Hf1–H12": 1.94}, "bader_charge_e": -0.91, "bader_charges_e": {"Hf1": 1.35, "C2": -0.15, "C4": -0.15, "C6": -0.16, "C8": -0.17, "C10": -0.17, "N13": -1.36}, "work_function_eV": {"clean": 2.87, "with_it": 3.39}, "d_band_centre_of_the_bonded_atoms_when_clean_eV": 1.44, "largest_move_of_a_slab_atom_Å": 0.32, "wavenumbers_cm-1": "124i 39 43 47 92 99 121 268 276 282 286 509 537 564 593 598 751 758 761 770 824 831 847 859 999 1001 1052 1053 1113 1129 1246 1349 1355 1419 1419 1436 3127 3132 3143 3147 3157 3270", "structure_Å": "Hf1 0.00 0.00 2.16; C2 -0.84 -0.17 4.50; H3 -1.87 0.10 4.71; C4 0.28 0.71 4.54; H5 0.24 1.77 4.76; C6 1.44 -0.04 4.21; H7 2.45 0.35 4.15; C8 1.04 -1.38 3.96; H9 1.70 -2.21 3.69; C10 -0.37 -1.47 4.14; H11 -0.97 -2.37 4.05; H12 -1.73 0.85 1.92; N13 0.55 3.09 1.73; H14 1.29 3.32 2.41; Hf(s) 1.14 1.98 0.07; Hf(s) 2.11 -1.08 -0.01; Hf(s) -2.02 0.93 -0.07; Hf(s) -0.92 -2.19 0.02; N(s) 0.04 -0.04 -0.03; Hf(s) 0.10 4.80 0.12"}}, "run_times": ["a search for a fragment's poses with the learned potential PET-MAD (94 atoms): 823 s on 16 vCPUs (Intel Xeon).", "a search for a step's saddles with the learned potential PET-MAD (94 atoms): 929 s on 16 vCPUs (AMD EPYC).", "rev-vdW-DF2 search for a saddle and its ends in our DFT code, with the learned potential PET-MAD choosing the steps, 2 runs (94 atoms): 2,031 to 3,065 s each on 16 vCPUs (AMD EPYC, Intel Xeon).", "rev-vdW-DF2 relaxation of a slab in our DFT code (80 atoms): 41 s on 16 vCPUs (AMD EPYC).", "rev-vdW-DF2 single point on a slab in our DFT code, with a search for lower electronic states, 3 runs (80 to 94 atoms): 50 to 742 s each on 16 vCPUs (AMD EPYC, Intel Xeon).", "r²SCAN+rVV10 single point on a slab in our DFT code, with a search for lower electronic states, 2 runs (80 to 94 atoms): 164 to 185 s each on 16 vCPUs (AMD EPYC).", "optB88-vdW single point on a slab in our DFT code, with a search for lower electronic states, 2 runs (80 to 94 atoms): 68 to 93 s each on 16 vCPUs (AMD EPYC).", "RPBE single point on a slab in our DFT code, with a search for lower electronic states, 2 runs (80 to 94 atoms): 60 to 81 s each on 16 vCPUs (AMD EPYC, Intel Xeon).", "searches for saddles and their ends with a learned potential, and not DFT (94 atoms): 24 s on one shared H100.", "rev-vdW-DF2 force constants of an adsorbate by finite differences in our DFT code, 3 runs (94 atoms): 1,059 to 1,213 s each on 16 vCPUs (AMD EPYC, Intel Xeon)."]}